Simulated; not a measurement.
{"formula": "Fr4OsO6", "space_group": "R-3c", "property": "Mössbauer parameters", "of": {"nucleus": "189Os"}, "method": {"name": "r²SCAN", "program": "dft", "known_error": "These runs use's own PAW data, which differ from the ground state's."}, "notes": ["The parameters are for atoms at rest. Velocities are for the γ ray of 36.2 keV. The coupling is eQVzz, for the ground level's tabulated quadrupole moment Q of +860 mb (Stone, IAEA, INDC(NDS)-0833, 2021).", "The isomer shift is against a source of ¹⁸⁹Ir, from the density at the nucleus by a straight line that is fitted to the measured shifts of 5 sites. So few sites, none of them in an alloy, make the known error itself unsure, and three of them are complex ions, which we calculated in salts of our own choice. We haven't compared this nucleus's calculated couplings with measured ones.", "Spin–orbit coupling is left out, which can move the gradients at and beside Os. In our tests it moved some heavy elements' by next to nothing, and Bi's in Bi₂Se₃ by over half.", "The remaining notes are on the crystal's structure and ground state.", "Nearly all the compounds of Fr from which the hull is built are copies of like elements' compounds, so a missing competing phase is likelier than usual.", "The gap in r²SCAN is typically 20 to 30% too narrow, by our tests.", "With spin–orbit coupling a gap in r²SCAN is usually too narrow, so it needn't be nearer the real one than the gap without."], "structure": {"cell": {"a": 11.198, "c": 14.56}, "sites": [["Fr", "6a", 0, 0, 0.25], ["Fr", "18e", 0.3621, 0, 0.25], ["Os", "6b", 0, 0, 0], ["O", "36f", 0.0106, 0.1408, 0.4261]], "relaxed_in": "r²SCAN", "starting_structure": "a guess, made by putting other elements into another crystal's structure, with its cell estimated from like compounds, by learned potentials and a fit to DFT's volumes"}, "values": {"sites": {"Os": {"isomer_shift_mm_per_s": -2.58, "quadrupole_coupling_mm_per_s": -1.56, "Vzz_1e21_V_per_m2": -2.19, "asymmetry": 0, "Vzz_axis": "along c"}}}, "ground_state": {"method": "r²SCAN", "program": "dft", "energy_above_hull_meV_per_atom": 0, "magnetic_order": "none"}, "notes_on_the_results": {"notes": ["By Löwdin's projections in the DFT code, Os's d orbitals hold 5.41 electrons, and dxy + dx²−y² − (dxz + dyz)/2 − dz² is −0.02, with z along the axis of Vzz. These counts move charge from anions to cations, so they compare only between sites with like neighbours, and to about 0.03 electron. A positive imbalance makes Vzz more positive, but uneven p orbitals, which aren't counted, often outweigh it."]}, "run_times": {"this_property": ["r²SCAN single point with electric field gradients (22 atoms, 108 k-points): 59 s on 4 vCPUs (Intel Xeon).", "r²SCAN single point (22 atoms, 108 k-points): 25 s on 16 vCPUs (Intel Xeon).", "Together these used 11 vCPU-minutes."]}}